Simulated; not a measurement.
{"formula": "AsSeS", "space_group": "P2_1", "property": "Pockels effect", "method": {"name": "r²SCAN perturbation theory for χ⁽²⁾, the Raman tensors and the Born charges, and r²SCAN+rVV10 finite displacements for the vibrations at Γ, in a clamped cell at 0 K and at low optical frequency", "program": "The DFT code, with our own scripts for combining those by Veithen, Gonze and Ghosez's formula", "known_error": "In our tests on three crystals whose gaps in r²SCAN are under 1.5 eV, CdSe's r was 0.9 times the measured one, GaAs's 1.4 times, and CuCl's had the wrong sign."}, "notes": ["r is in Voigt's notation, with x along a, y along b and z normal to both. Symmetry gives the entries that aren't listed, and all change sign in the inverted crystal.", "Each largest value is over all polarisations of the light and directions of the field. The field's sense, which isn't given, is the one that makes r positive, and its parts' signs follow that.", "A field E changes the refractive index n by −n³rE/2.", "The electrons' and the ions' parts are given for the six largest entries only.", "The remaining notes are on the crystal's structure and ground state.", "The gap in r²SCAN+rVV10 is typically 20 to 30% too narrow, by our tests."], "caution": "The crystal's structure or ground state is in some doubt; see the notes after the results.", "values": {"largest_r_pm_per_V": 3.35, "largest_n3r_pm_per_V": 54.1, "largest_n3r_over_the_permittivity_along_the_field_pm_per_V": 6.42, "of_the_largest_r": {"light_polarised": "at θ = 67° from z and φ = 96° from x", "field": "at θ = 70° from z and φ = −122° from x", "electrons_part_pm_per_V": 0.64, "ions_part_pm_per_V": 2.71, "clamped_permittivity_along_the_field": 8.62, "vibrations_that_give_most": [{"frequency_cm-1": 55, "part_pm_per_V": 1.05, "kinetic_energy": "58% on As and 34% on S"}, {"frequency_cm-1": 41, "part_pm_per_V": 0.37, "kinetic_energy": "66% on Se and 29% on As"}]}, "of_the_largest_n3r": {"light_polarised": "at θ = 58° from z and φ = 101° from x", "field": "at θ = 65° from z and φ = −135° from x", "refractive_index": 2.54, "r_pm_per_V": 3.3, "electrons_part_pm_per_V": 0.93, "ions_part_pm_per_V": 2.37, "vibrations_that_give_most": [{"frequency_cm-1": 55, "part_pm_per_V": 0.79, "kinetic_energy": "58% on As and 34% on S"}, {"frequency_cm-1": 41, "part_pm_per_V": 0.57, "kinetic_energy": "66% on Se and 29% on As"}]}, "of_the_largest_n3r_over_the_permittivity": {"light_polarised": "at θ = 75° from z and φ = 180° from x", "field": "along b", "refractive_index": 2.665, "r_pm_per_V": 2.72, "electrons_part_pm_per_V": 1.55, "ions_part_pm_per_V": 1.17, "clamped_permittivity_along_the_field": 8.02, "vibrations_that_give_most": [{"frequency_cm-1": 304, "part_pm_per_V": 0.82, "kinetic_energy": "70% on S and 26% on As"}, {"frequency_cm-1": 240, "part_pm_per_V": -0.66, "kinetic_energy": "50% on As and 48% on Se"}]}, "r_pm_per_V": {"r22": 3.28, "r12": -2.6, "r41": 1.91, "r43": -1.56, "r61": -1.52, "r52": 0.59, "r63": 0.2, "r32": 0.02}, "electrons_parts_pm_per_V": {"r22": 0.2, "r12": -1.23, "r41": 0.87, "r43": -0.45, "r61": -1.41, "r52": 0.76}, "ions_parts_pm_per_V": {"r22": 3.08, "r12": -1.37, "r41": 1.03, "r43": -1.11, "r61": -0.11, "r52": -0.17}, "refractive_indices_for_light_polarised": {"along b": 2.491, "at θ = 44° from z and φ = 0° from x": 2.586, "at θ = 46° from z and φ = 180° from x": 2.691}}, "structure": {"cell": {"a": 6.556, "b": 7.584, "c": 6.626, "beta": 103.28}, "sites": [["As", "2a", 0.2211, 0, 0.3052], ["As", "2a", 0.2375, 0.5078, 0.1132], ["Se", "2a", 0.1043, 0.4035, 0.6061], ["Se", "2a", 0.3041, 0.6287, 0.7955], ["S", "2a", 0.1144, 0.0592, 0.9633], ["S", "2a", 0.3796, 0.7331, 0.324]], "relaxed_in": "r²SCAN+rVV10", "starting_structure": "a calculated one from the Alexandria database"}, "ground_state": {"method": "r²SCAN+rVV10", "program": "dft", "energy_above_hull_meV_per_atom": 82, "magnetic_order": "none"}, "notes_on_the_results": {"notes": ["The electrons' response keeps r²SCAN's own gap, which is about 1.4 eV on its k-mesh, though a mesh can miss the band edges. The cell is clamped, as above its acoustic resonances, so the part that a piezoelectric strain adds is left out.", "The remaining notes are on the crystal's structure and ground state.", "The crystal's relaxation moved far from the starting structure."]}, "run_times": {"this_property": ["r²SCAN DFPT Raman tensors and χ⁽²⁾ with their ground state (12 atoms, 48 k-points, further k-points of its own for the field's response): 2.4 min on 16 vCPUs (AMD EPYC).", "r²SCAN+rVV10 finite-difference Γ-point phonons with their ground state (12 atoms, 48 k-points): 3.0 min on 16 vCPUs (AMD EPYC).", "r²SCAN DFPT permittivity and Born charges with their ground state (12 atoms, 48 k-points, further k-points of its own for the field's response): 50 s on 16 vCPUs (AMD EPYC).", "Together these used 99 vCPU-minutes."]}}